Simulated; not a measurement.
{"material": "amorphous Al₂Sn₂O₇ on GaN", "family": "amorphous insulators on GaN and silicon carbide", "design": {"channel": "GaN", "host": "Al", "guest": "Sn", "share": 0.5, "nitrogen": 0}, "what": "one cell of amorphous Al₂Sn₂O₇", "formula": "Al22Sn22O77", "method": "Quenched from the melt with the learned potential PET-MAD, which also gave the vibrations, and relaxed with its cell in r²SCAN (our DFT code). The gap with vibrations is from one snapshot, so its difference from the gap at rest is noisy. A gap is at Γ. It passes over one filled level for every 20 anions, and up to as many empty ones that are spread over fewer than ten atoms. The optical permittivity is from r²SCAN in VASP.", "check_against_measurements": {"summary": "Barriers for holes were compared with 18 photoemission values from three groups, mostly of simple oxides on GaN. A change of insulator within one group's values was 0.63 eV off, against 1.03 eV for predicting no change, but among the metal oxides alone it was hardly better than predicting no change. Barriers for electrons failed the same check (1.6 eV off, no better than no change), and oxynitrides, the interface's own dipole and the other properties are unchecked.", "properties": {"barrier for holes": {"bar": "missed, with an error in a change of 0.63 eV, where 0.5 was allowed and predicting no change gives 1.03", "least_change_taken_as_resolved": "0.65 eV"}}, "failed": {"barrier for electrons": "an error in a change of 1.63 eV, against a bar of 0.50 and 1.60 for predicting no change"}}, "known_limit": "Against 12 measured cases on GaN and SiC, ten of this method's conduction edges were within about 0.8 eV, as often high as low. MgO's was about 3 eV too low, and that of an oxide of Al and Ti 1.5 eV too high. So a change in the barrier for electrons between insulators was no better than predicting none.", "caveats": ["By our own rule, a cell is partly crystallised if its cations' strongest Bragg peak is over half a perfect crystal's. Glassy ones have 0.15 to 0.4 of it, and some lie between.", "The hybrid's gaps of these glasses can miss those of real films by about 2 eV either way. Silica's is 9.9 eV against a measured 8.9 (Afanas'ev and Stesmans, 2000), and MgO's barriers on GaN are 2.3 eV for holes and 0.1 for electrons, against a measured 1.2 and 2.8 (Supardan and colleagues, 2019)."], "quench_ps": 14.1, "partly_crystallised": false, "density_g_cm3": 4.66, "optical_permittivity_zz": 3.33, "gap_ev": {"r2scan": 2.077, "hse06": 3.131, "dielectric_dependent_pbe0": 4.363, "dielectric_dependent_pbe0_with_vibrations": 4.138}, "cations": {"Al": {"anions_around": 4.636, "median_bond_angstrom": 1.809}, "Sn": {"anions_around": 5.455, "median_bond_angstrom": 2.047}}, "largest_force_left_ev_angstrom": 0.055, "structure_from_learned_potential": {"lattice_angstrom": [[11.66, 0.0, 0.0], [0.0, 11.66, 0.0], [0.0, 0.0, 11.66]], "sites_fractional": [["O", 0.2215, 0.8953, 0.3744], ["O", 0.2454, 0.5852, 0.0009], ["O", 0.1312, 0.4455, 0.5651], ["O", 0.6232, 0.2903, 0.7723], ["Al", 0.8796, 0.8947, 0.0808], ["O", 0.4976, 0.8987, 0.5055], ["Al", 0.9665, 0.3837, 0.4635], ["O", 0.3414, 0.9195, 0.0535], ["Al", 0.3513, 0.6728, 0.4793], ["O", 0.6873, 0.6397, 0.553], ["O", 0.6446, 0.7586, 0.3665], ["O", 0.7375, 0.9423, 0.0796], ["Sn", 0.646, 0.6282, 0.9279], ["O", 0.8253, 0.3639, 0.3952], ["Al", 0.5334, 0.1998, 0.1561], ["O", 0.4144, 0.757, 0.3621], ["Al", 0.5809, 0.768, 0.5104], ["Al", 0.5376, 0.9424, 0.6464], ["Al", 0.1549, 0.2797, 0.5625], ["Al", 0.8444, 0.3077, 0.2561], ["Sn", 0.9067, 0.7375, 0.8692], ["O", 0.9813, 0.2692, 0.2182], ["Sn", 0.6951, 0.3542, 0.0235], ["Sn", 0.2342, 0.9198, 0.2003], ["O", 0.8626, 0.626, 0.7393], ["Al", 0.2818, 0.8529, 0.7038], ["Sn", 0.0154, 0.1123, 0.2499], ["O", 0.0521, 0.7185, 0.6161], ["Al", 0.4665, 0.9892, 0.1315], ["O", 0.3402, 0.5141, 0.4993], ["O", 0.4412, 0.2665, 0.2824], ["Sn", 0.3079, 0.4446, 0.6549], ["O", 0.8345, 0.5758, 0.975], ["O", 0.5884, 0.464, 0.9356], ["O", 0.6365, 0.4328, 0.5643], ["O", 0.8073, 0.6064, 0.3288], ["Sn", 0.1593, 0.4802, 0.0971], ["Al", 0.7561, 0.7277, 0.6689], ["O", 0.6462, 0.835, 0.6372], ["O", 0.0449, 0.6264, 0.8675], ["O", 0.1702, 0.1283, 0.5849], ["O", 0.1646, 0.0725, 0.1935], ["Sn", 0.7605, 0.5095, 0.4695], ["Sn", 0.6057, 0.1279, 0.8605], ["O", 0.8571, 0.8403, 0.7407], ["O", 0.4879, 0.5501, 0.265], ["O", 0.7736, 0.1739, 0.2724], ["O", 0.0522, 0.9317, 0.5592], ["O", 0.541, 0.9754, 0.9473], ["O", 0.0506, 0.3888, 0.0149], ["O", 0.4626, 0.4757, 0.7286], ["Al", 0.3325, 0.225, 0.9889], ["Sn", 0.1715, 0.13, 0.7619], ["O", 0.8743, 0.7686, 0.1801], ["O", 0.9578, 0.0821, 0.4078], ["O", 0.6157, 0.1561, 0.4601], ["O", 0.6417, 0.1921, 0.0207], ["O", 0.7645, 0.0864, 0.8275], ["O", 0.2735, 0.7625, 0.8326], ["O", 0.9697, 0.8459, 0.9774], ["Sn", 0.536, 0.7101, 0.2412], ["Sn", 0.1939, 0.4822, 0.4022], ["O", 0.4146, 0.1366, 0.0843], ["O", 0.563, 0.35, 0.1372], ["Sn", 0.7801, 0.1043, 0.4474], ["O", 0.307, 0.3567, 0.0704], ["Al", 0.1997, 0.635, 0.8698], ["O", 0.6621, 0.6342, 0.1158], ["O", 0.0105, 0.2558, 0.5248], ["O", 0.739, 0.7741, 0.9336], ["O", 0.4809, 0.6625, 0.5642], ["O", 0.7829, 0.2151, 0.6014], ["O", 0.2145, 0.5578, 0.7404], ["O", 0.3887, 0.9656, 0.2595], ["O", 0.6418, 0.6301, 0.7576], ["O", 0.5463, 0.8475, 0.1414], ["Al", 0.5696, 0.5603, 0.6395], ["Sn", 0.1253, 0.7953, 0.4772], ["Al", 0.9219, 0.8791, 0.6127], ["Sn", 0.819, 0.7901, 0.3613], ["O", 0.2353, 0.2969, 0.6949], ["O", 0.8189, 0.338, 0.9151], ["O", 0.1423, 0.7932, 0.1497], ["Al", 0.3787, 0.922, 0.4077], ["Sn", 0.8289, 0.5862, 0.1546], ["O", 0.2417, 0.3054, 0.4354], ["Al", 0.739, 0.0352, 0.2047], ["O", 0.4461, 0.2947, 0.5722], ["O", 0.911, 0.4997, 0.546], ["Al", 0.0244, 0.0893, 0.5543], ["O", 0.8557, 0.0195, 0.5889], ["O", 0.9984, 0.1199, 0.7181], ["O", 0.0406, 0.447, 0.3505], ["Al", 0.0296, 0.7277, 0.2131], ["Sn", 0.024, 0.5607, 0.6709], ["O", 0.0106, 0.5881, 0.1564], ["Al", 0.6317, 0.8597, 0.0087], ["O", 0.5218, 0.748, 0.9491], ["O", 0.5607, 0.084, 0.6955], ["Sn", 0.4129, 0.4171, 0.1957], ["O", 0.2817, 0.7897, 0.568], ["O", 0.7919, 0.4127, 0.1579], ["O", 0.3589, 0.0581, 0.471], ["O", 0.9983, 0.7757, 0.3543], ["Sn", 0.6117, 0.2525, 0.6037], ["O", 0.5875, 0.0664, 0.1992], ["O", 0.2562, 0.4857, 0.2398], ["O", 0.2196, 0.97, 0.7674], ["Al", 0.5146, 0.3763, 0.8308], ["O", 0.4291, 0.8867, 0.7388], ["Sn", 0.9429, 0.451, 0.9032], ["Al", 0.8455, 0.1215, 0.711], ["O", 0.9067, 0.0142, 0.1672], ["O", 0.2145, 0.173, 0.9164], ["O", 0.2059, 0.6555, 0.4094], ["Sn", 0.3884, 0.212, 0.4355], ["O", 0.8412, 0.7845, 0.5286], ["O", 0.4433, 0.2597, 0.8896], ["O", 0.9999, 0.415, 0.7533], ["O", 0.7637, 0.9576, 0.3413], ["Sn", 0.3986, 0.8594, 0.9071]]}, "structure_after_r2scan": {"lattice_angstrom": [[11.785, 0.287, 0.039], [0.287, 11.558, 0.036], [0.039, 0.036, 11.615]], "sites_fractional": [["O", 0.2188, 0.9029, 0.3762], ["O", 0.2411, 0.5845, 0.9982], ["O", 0.1299, 0.4458, 0.5603], ["O", 0.6272, 0.2901, 0.7801], ["Al", 0.8734, 0.8938, 0.0815], ["O", 0.4928, 0.9025, 0.5078], ["Al", 0.9792, 0.389, 0.4563], ["O", 0.3411, 0.92, 0.053], ["Al", 0.3525, 0.6738, 0.4823], ["O", 0.6864, 0.6397, 0.5558], ["O", 0.6425, 0.7594, 0.3679], ["O", 0.7318, 0.9431, 0.0806], ["Sn", 0.6539, 0.6275, 0.9295], ["O", 0.8346, 0.3662, 0.3975], ["Al", 0.5308, 0.2013, 0.1521], ["O", 0.4139, 0.7599, 0.3652], ["Al", 0.5782, 0.7686, 0.5131], ["Al", 0.5323, 0.9473, 0.6478], ["Al", 0.1661, 0.2758, 0.5582], ["Al", 0.8362, 0.3046, 0.2605], ["Sn", 0.9085, 0.737, 0.8677], ["O", 0.9705, 0.2636, 0.2158], ["Sn", 0.6982, 0.3479, 0.0258], ["Sn", 0.2342, 0.9155, 0.2], ["O", 0.8636, 0.6243, 0.7399], ["Al", 0.28, 0.8531, 0.7061], ["Sn", 0.0072, 0.1048, 0.249], ["O", 0.0451, 0.7228, 0.6101], ["Al", 0.4622, 0.9917, 0.1339], ["O", 0.3444, 0.5153, 0.5003], ["O", 0.4453, 0.2732, 0.2789], ["Sn", 0.3208, 0.4334, 0.6521], ["O", 0.8417, 0.5719, 0.9755], ["O", 0.5959, 0.4656, 0.9378], ["O", 0.6398, 0.4333, 0.5679], ["O", 0.8101, 0.6046, 0.331], ["Sn", 0.1582, 0.4823, 0.0975], ["Al", 0.7563, 0.7285, 0.669], ["O", 0.6402, 0.8348, 0.6413], ["O", 0.0538, 0.6361, 0.8498], ["O", 0.1726, 0.122, 0.5887], ["O", 0.1524, 0.0655, 0.1824], ["Sn", 0.7656, 0.5087, 0.4757], ["Sn", 0.6058, 0.1242, 0.863], ["O", 0.857, 0.8406, 0.7398], ["O", 0.4866, 0.5548, 0.2545], ["O", 0.761, 0.1763, 0.2765], ["O", 0.0455, 0.9347, 0.5553], ["O", 0.5397, 0.9754, 0.944], ["O", 0.0557, 0.387, 0.0175], ["O", 0.4669, 0.4787, 0.732], ["Al", 0.3313, 0.2282, 0.9847], ["Sn", 0.1648, 0.1267, 0.7627], ["O", 0.871, 0.7683, 0.1827], ["O", 0.9493, 0.0852, 0.4101], ["O", 0.6043, 0.1657, 0.4638], ["O", 0.6446, 0.1866, 0.0234], ["O", 0.764, 0.0807, 0.8285], ["O", 0.2871, 0.7555, 0.8305], ["O", 0.9665, 0.8403, 0.9813], ["Sn", 0.5361, 0.7131, 0.2431], ["Sn", 0.2011, 0.4839, 0.4031], ["O", 0.4143, 0.1389, 0.082], ["O", 0.5584, 0.351, 0.1284], ["Sn", 0.7729, 0.1004, 0.4495], ["O", 0.3045, 0.3585, 0.0696], ["Al", 0.2057, 0.6332, 0.8622], ["O", 0.6679, 0.638, 0.1167], ["O", 0.0247, 0.2561, 0.5137], ["O", 0.7398, 0.774, 0.9323], ["O", 0.4809, 0.6646, 0.5671], ["O", 0.7793, 0.2113, 0.598], ["O", 0.2224, 0.5518, 0.7346], ["O", 0.3827, 0.9669, 0.2591], ["O", 0.6449, 0.6279, 0.7601], ["O", 0.5456, 0.85, 0.1422], ["Al", 0.5713, 0.5623, 0.6446], ["Sn", 0.1254, 0.7988, 0.4746], ["Al", 0.9238, 0.8694, 0.6092], ["Sn", 0.8161, 0.7874, 0.3625], ["O", 0.2388, 0.2925, 0.6931], ["O", 0.8257, 0.327, 0.9216], ["O", 0.1454, 0.7879, 0.1572], ["Al", 0.3747, 0.9272, 0.409], ["Sn", 0.8319, 0.5843, 0.1563], ["O", 0.2581, 0.3077, 0.4384], ["Al", 0.7313, 0.0364, 0.2062], ["O", 0.4468, 0.3021, 0.5789], ["O", 0.917, 0.5012, 0.5452], ["Al", 0.0287, 0.0945, 0.5501], ["O", 0.8383, 0.0067, 0.588], ["O", 0.9908, 0.118, 0.7094], ["O", 0.0538, 0.4468, 0.3418], ["Al", 0.0277, 0.7297, 0.2128], ["Sn", 0.0289, 0.5614, 0.6717], ["O", 0.0111, 0.5901, 0.1544], ["Al", 0.6314, 0.8597, 0.0102], ["O", 0.5256, 0.7479, 0.9516], ["O", 0.5598, 0.0883, 0.6967], ["Sn", 0.4116, 0.4237, 0.1888], ["O", 0.278, 0.7909, 0.5702], ["O", 0.7851, 0.4126, 0.1611], ["O", 0.3549, 0.0682, 0.4658], ["O", 0.9962, 0.7795, 0.3543], ["Sn", 0.6124, 0.2585, 0.6111], ["O", 0.5804, 0.0664, 0.2038], ["O", 0.2584, 0.4938, 0.238], ["O", 0.2006, 0.961, 0.7742], ["Al", 0.5182, 0.3814, 0.8384], ["O", 0.4209, 0.9, 0.7394], ["Sn", 0.9436, 0.4381, 0.9044], ["Al", 0.8405, 0.1084, 0.707], ["O", 0.897, 0.012, 0.17], ["O", 0.2183, 0.1724, 0.9122], ["O", 0.2096, 0.6583, 0.4097], ["Sn", 0.4117, 0.2138, 0.4353], ["O", 0.8368, 0.7794, 0.5295], ["O", 0.4445, 0.2655, 0.8908], ["O", 0.0076, 0.413, 0.755], ["O", 0.7571, 0.9576, 0.3437], ["Sn", 0.4004, 0.8588, 0.9066]]}, "run_times": ["r²SCAN and HSE06 on the channel's crystal in our DFT code (4 atoms): 11 s on 16 vCPUs (Intel Xeon).", "melt, quench and vibrations of the glass with PET-MAD, 6 runs (121 atoms): 2,527 to 3,013 s each on 4 vCPUs (AMD EPYC).", "r²SCAN relaxation of the glass in our DFT code, 6 runs (121 atoms): 102 to 208 s each on 16 vCPUs (AMD EPYC, Intel Xeon).", "levels of the glass in our DFT code, once with HSE06 and twice with dielectric-dependent PBE0, 6 runs (121 atoms): 276 to 430 s each on 16 vCPUs (AMD EPYC, Intel Xeon).", "melt and quench of the insulator on the channel with PET-MAD, 10 runs (298 atoms): 1,050 to 1,545 s each on 16 vCPUs (AMD EPYC).", "r²SCAN relaxation of the stack in our DFT code, 10 runs (388 atoms): 325 to 689 s each on 16 vCPUs (AMD EPYC, Intel Xeon)."]}